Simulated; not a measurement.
{"formula": "TeSe", "space_group": "I4/m", "property": "Bader charges", "method": {"name": "r²SCAN+rVV10, with Bader's analysis of the density", "program": "our DFT code", "known_error": "In our tests on over 100 crystals, our DFT code's and VASP's mean charges of an element differed by 0.01 e in the median, and by about 0.3 e at most, in perchlorates, where our DFT code's match a calculation with all the electrons."}, "notes": ["A Bader charge is not an oxidation state: in a salt it's usually smaller, and in an alloy it also counts how the atoms share the space.", "Our own script averages the atoms' charges, and gives any maximum of the density on a bond between two like atoms of a non-metal or metalloid to those atoms.", "Electrons between the atoms, as in an electride, count as an atom's unless the density has a maximum there.", "The values leave out spin–orbit coupling."], "caution": "The crystal's structure or ground state is in some doubt; see the notes after the results.", "values": {"mean_charges_e": {"Te": 0.36, "Se": -0.36}, "mean_basin_volumes_Å3": {"Te": 30.5, "Se": 28.5}}, "structure": {"cell": {"a": 8.998, "c": 5.848}, "sites": [["Te", "8h", 0.097, 0.2618, 0], ["Se", "8h", 0.2134, 0.6106, 0]], "relaxed_in": "r²SCAN+rVV10", "starting_structure": "a calculated one from the Alexandria database"}, "ground_state": {"method": "r²SCAN+rVV10", "program": "our DFT code", "energy_above_hull_meV_per_atom": 134, "magnetic_order": "none"}, "notes_on_the_results": {"notes": ["The remaining notes are on the crystal's structure and ground state.", "The crystal's relaxation moved far from the starting structure.", "Another structure of this formula, one from the Materials Project in space group P1, whose strongest bonds, judged by their lengths, form chains, lies 133 meV per atom below the crystal."]}, "run_times": {"this_property": ["Our DFT code, r²SCAN+rVV10 single point with Bader charges (8 atoms, 360 k-points): 28 s on 4 vCPUs (AMD EPYC)."]}}